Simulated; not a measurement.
{"material": "amorphous SiO₂/largely crystalline HfO₂ with an oxide layer of 75% Zr and 25% La", "family": "dipole layers between amorphous silica and largely crystalline hafnia", "design": {"dopant": "La", "codopant": "Zr", "share": 75}, "added_cations_1e14_per_cm2": {"La": 1.81, "Zr": 5.44}, "method": "Learned potentials made this structure. NEP89 quenched the two films, and PET-MAD relaxed them, and then, with every mass set to 25 u, melted the middle of the stack at 5000 K, held it at 3200 K for 4.5 ps, cooled it to 1400 K in 9 ps and then to 100 K, and relaxed it. r²SCAN at 500 eV (PAW, Γ point, dipole correction) then relaxed it for up to 12 steps, towards 0.12 eV/Å. Atoms tagged 0 stayed where the potentials put them, and those tagged 2 moved as one body. The undoped stacks' and crystalline oxides' values were calculated beforehand in the DFT code, with the same PAW files. A threshold shift is the vacuum step of a blank, which is the same stack with a layer of HfO₂, less this stack's.", "check_against_measurements": "This method missed its check: for six elements, differences between mean shifts were 0.32 V off, where 0.25 was allowed and predicting no change gives 0.44. That supports a large change's direction, and not its size. The other quantities are unchecked. No measured shift was compared for Zr.", "limits": "There is no silicon channel, gate metal or fixed charge, and the layer was put at the interface by hand. The potentials have no explicit long-range electrostatics. PET-MAD's energies favour large dipoles more than r²SCAN's do, so it probably exaggerates differences between layers. The slab's free faces can set its gap. The melt's height is fixed by an assumed volume for each oxide, which the added thickness mostly repeats.", "note": "This is one small glass. Its step scatters from glass to glass by 0.6 to 1.2 V, depending on the layer, so only the mean of many is a prediction. A state's shares are as the DFT code divides it among the atoms, and another division would give other shares.", "zero_of_the_shifts": "The blank only adds HfO₂ to HfO₂, which should shift nothing, yet its vacuum step lies 0.26 ± 0.05 V from that of the stack with no layer, for an unknown cause. So the zero of these shifts is unsure by about that much, and those from the blank were mostly more negative than the measured ones. This layer's mean shift is negative from the blank and positive from the stack with no layer, so the calculation doesn't show which way it moves a threshold.", "threshold_shift_of_all_cells_V": {"mean": -0.254, "standard_error": 0.067, "cells": 128, "mean_from_the_stack_with_no_layer": 0.01}, "r2SCAN": {"vacuum_step_hafnia_less_silica_eV": -0.636, "slab_gap_eV": 4.006, "highest_filled_state_shares": {"Si": 0.0, "O": 0.95, "Hf": 0.05, "Zr": 0.0, "La": 0.0}, "lowest_empty_state_shares": {"Si": 0.4, "O": 0.59, "Hf": 0.0, "Zr": 0.0, "La": 0.01}, "threshold_shift_V": -0.215, "largest_force_left_eV_per_angstrom": 0.09, "dopants": {"La": {"effective_coordination_number": 3.47, "oxygen_bond_angstrom": 2.272, "share_of_its_oxygens_on_Si": 0.17, "share_of_its_oxygens_on_Hf": 0.33}, "Zr": {"effective_coordination_number": 5.19, "oxygen_bond_angstrom": 2.06, "share_of_its_oxygens_on_Si": 0.29, "share_of_its_oxygens_on_Hf": 0.58}}, "Si_O_Si_bridges": 43, "oxygens_on_one_Si": 10, "O_O_bonds": 0}, "structure_from_the_learned_potentials": {"cell_angstrom": [10.5, 10.5, 29.0], "elements": "Si O Si O O O O O O Si O O O O Si Si O Si O Si O O O O Si O Si Si O O Si O O Si Si Si O O O Si O Si O O O Si Si Si Si O O O O O O O O O O O Si Si O O Si O O Si O O O O O O O Hf Hf O O Hf O O O Hf O O Hf O Hf O O Hf O Hf O O Hf Hf O O Hf O O Hf O O O O Hf Hf Hf O O O O O Hf O Hf O O O O O O O O Hf Hf O O O Hf Hf Hf O O O O O O Hf Hf O Zr O O O O La Zr O O La O Zr Zr O O Zr O O O O Zr O O", "tags": "00010100001101010001111001111001111101100101001000011001000111011110001111212111112121212121211111221211212122221112212222211211122122121222122211111111111111111111111", "positions_angstrom": [[9.522, 5.212, 6.257], [1.116, 10.161, 7.468], [8.882, 2.516, 6.25], [3.921, 10.27, 11.543], [2.77, 6.05, 5.425], [7.154, 10.348, 14.1], [8.828, 3.955, 5.473], [6.67, 3.954, 8.823], [2.35, 8.626, 5.543], [1.227, 9.735, 5.878], [7.828, 7.825, 15.848], [8.708, 4.804, 12.454], [7.623, 1.512, 5.983], [4.434, 8.255, 9.945], [9.323, 7.994, 6.197], [3.351, 4.532, 8.964], [2.025, 3.406, 5.162], [4.542, 7.228, 8.708], [2.175, 1.933, 7.213], [3.74, 1.073, 10.614], [7.749, 8.739, 9.722], [0.82, 1.812, 9.467], [0.253, 8.515, 15.398], [5.944, 7.46, 7.889], [6.15, 8.318, 6.509], [5.306, 1.807, 10.616], [3.161, 5.288, 15.621], [9.037, 9.018, 8.754], [3.04, 0.553, 9.228], [8.635, 5.38, 7.625], [1.447, 2.0, 5.756], [8.759, 8.17, 12.022], [7.761, 2.359, 13.447], [7.72, 9.196, 11.311], [9.786, 4.875, 11.297], [1.429, 2.934, 10.533], [1.71, 0.561, 5.035], [4.208, 3.206, 9.083], [6.211, 8.978, 11.756], [3.375, 7.465, 5.993], [9.518, 6.581, 5.415], [8.195, 0.792, 13.288], [7.717, 8.217, 6.089], [4.28, 5.778, 9.388], [3.365, 7.484, 7.618], [2.111, 4.739, 6.138], [3.905, 7.944, 14.211], [8.258, 4.146, 8.6], [6.875, 0.624, 7.15], [3.033, 4.495, 7.434], [9.944, 7.774, 7.703], [9.71, 0.494, 13.95], [2.689, 2.158, 11.297], [5.924, 9.937, 6.602], [8.842, 2.826, 7.848], [10.209, 8.95, 9.934], [4.935, 7.755, 5.538], [0.576, 4.932, 6.637], [10.242, 9.147, 5.509], [3.496, 3.922, 14.81], [10.24, 7.993, 11.336], [5.685, 2.663, 9.192], [5.98, 1.523, 8.142], [3.171, 6.562, 14.603], [4.652, 8.816, 11.444], [0.359, 3.616, 11.528], [9.651, 3.028, 15.496], [1.67, 0.915, 8.365], [10.326, 1.927, 5.878], [8.086, 10.448, 7.995], [2.029, 4.278, 9.828], [5.337, 7.986, 15.062], [8.303, 0.128, 16.551], [8.225, 5.312, 16.449], [1.377, 4.65, 23.96], [1.416, 10.312, 18.693], [8.382, 6.096, 22.43], [0.813, 8.668, 12.327], [8.35, 6.324, 20.164], [8.348, 5.017, 18.549], [6.632, 1.126, 18.508], [1.414, 3.623, 20.028], [6.626, 2.26, 21.954], [10.149, 2.56, 19.812], [1.371, 2.207, 23.898], [6.504, 6.454, 18.142], [3.126, 3.503, 23.537], [1.251, 6.344, 20.226], [6.627, 3.51, 23.541], [1.314, 0.663, 15.634], [4.88, 9.901, 23.957], [3.136, 2.506, 19.827], [10.124, 7.502, 21.94], [3.146, 7.806, 19.862], [8.521, 1.095, 20.267], [1.36, 1.092, 20.26], [8.351, 10.37, 18.634], [4.887, 10.373, 18.575], [6.63, 10.23, 22.144], [8.383, 9.908, 23.955], [6.59, 2.556, 19.864], [3.13, 4.974, 22.145], [10.176, 9.259, 18.305], [6.623, 7.736, 19.768], [10.127, 10.229, 22.133], [4.835, 3.643, 20.129], [3.125, 2.253, 21.949], [1.773, 5.302, 16.459], [4.88, 0.844, 22.435], [10.13, 8.756, 23.523], [1.378, 0.841, 22.422], [10.119, 2.256, 21.943], [3.104, 1.174, 18.26], [10.125, 4.018, 18.321], [10.226, 1.272, 18.144], [8.378, 2.214, 23.906], [4.88, 6.092, 22.434], [8.334, 8.855, 20.026], [3.132, 8.755, 23.527], [6.64, 7.508, 21.948], [3.134, 7.501, 21.944], [3.132, 10.226, 22.136], [4.874, 4.653, 23.965], [1.38, 8.896, 20.148], [4.94, 8.876, 20.011], [1.38, 7.46, 23.893], [4.801, 1.111, 20.28], [1.445, 5.085, 18.497], [6.658, 9.594, 15.81], [8.39, 7.464, 23.905], [6.629, 4.98, 22.151], [6.654, 9.139, 18.104], [8.378, 0.848, 22.428], [1.379, 6.087, 22.426], [4.804, 5.096, 18.656], [4.873, 2.21, 23.911], [8.372, 3.596, 20.056], [4.885, 7.46, 23.903], [8.38, 4.658, 23.962], [10.129, 4.974, 22.141], [4.974, 6.358, 20.296], [6.635, 8.758, 23.533], [10.126, 3.504, 23.533], [1.381, 9.901, 23.948], [9.927, 1.243, 16.004], [9.938, 5.801, 14.552], [10.446, 6.377, 11.086], [4.574, 5.504, 16.533], [10.112, 6.532, 18.079], [3.447, 1.721, 15.826], [1.026, 9.625, 14.093], [2.978, 9.249, 14.44], [4.13, 7.82, 12.594], [5.34, 3.287, 13.132], [3.171, 3.834, 18.217], [9.71, 6.953, 16.043], [6.424, 6.268, 15.963], [3.088, 9.197, 18.314], [8.162, 0.222, 11.726], [10.138, 7.762, 19.795], [6.584, 4.911, 14.469], [3.13, 6.377, 18.528], [6.57, 3.951, 18.311], [9.016, 4.418, 9.955], [8.594, 4.31, 14.388], [4.749, 1.621, 14.061], [5.056, 0.071, 16.523]]}, "structure_after_r2SCAN": {"cell_angstrom": [10.5, 10.5, 29.0], "elements": "Si O Si O O O O O O Si O O O O Si Si O Si O Si O O O O Si O Si Si O O Si O O Si Si Si O O O Si O Si O O O Si Si Si Si O O O O O O O O O O O Si Si O O Si O O Si O O O O O O O Hf Hf O O Hf O O O Hf O O Hf O Hf O O Hf O Hf O O Hf Hf O O Hf O O Hf O O O O Hf Hf Hf O O O O O Hf O Hf O O O O O O O O Hf Hf O O O Hf Hf Hf O O O O O O Hf Hf O Zr O O O O La Zr O O La O Zr Zr O O Zr O O O O Zr O O", "tags": "00010100001101010001111001111001111101100101001000011001000111011110001111212111112121212121211111221211212122221112212222211211122122121222122211111111111111111111111", "positions_angstrom": [[9.522, 5.212, 6.257], [1.116, 10.161, 7.468], [8.882, 2.516, 6.25], [3.958, 10.238, 11.536], [2.77, 6.05, 5.425], [6.941, 10.158, 14.025], [8.828, 3.955, 5.473], [6.67, 3.954, 8.823], [2.35, 8.626, 5.543], [1.227, 9.735, 5.878], [7.609, 7.57, 15.772], [8.64, 4.651, 12.409], [7.623, 1.512, 5.983], [4.35, 8.256, 9.919], [9.323, 7.994, 6.197], [3.359, 4.526, 8.962], [2.025, 3.406, 5.162], [4.542, 7.228, 8.708], [2.175, 1.933, 7.213], [3.754, 1.026, 10.597], [7.697, 8.644, 9.66], [0.832, 1.806, 9.468], [-0.006, 8.305, 15.354], [5.944, 7.46, 7.889], [6.15, 8.318, 6.509], [5.303, 1.773, 10.592], [2.929, 5.056, 15.515], [9.004, 8.993, 8.751], [3.044, 0.531, 9.212], [8.635, 5.38, 7.625], [1.447, 2.0, 5.756], [8.702, 8.051, 11.972], [7.577, 2.183, 13.377], [7.625, 9.031, 11.267], [9.766, 4.798, 11.311], [1.449, 2.915, 10.542], [1.71, 0.561, 5.035], [4.216, 3.202, 9.077], [6.145, 8.685, 11.735], [3.375, 7.465, 5.993], [9.518, 6.581, 5.415], [7.991, 0.614, 13.239], [7.717, 8.217, 6.089], [4.301, 5.767, 9.364], [3.365, 7.484, 7.618], [2.111, 4.739, 6.138], [3.689, 7.743, 14.17], [8.258, 4.146, 8.6], [6.875, 0.624, 7.15], [3.033, 4.495, 7.434], [9.944, 7.774, 7.703], [9.491, 0.298, 13.91], [2.719, 2.13, 11.284], [5.924, 9.937, 6.602], [8.842, 2.826, 7.848], [10.155, 8.915, 9.934], [4.935, 7.755, 5.538], [0.576, 4.932, 6.637], [10.242, 9.147, 5.509], [3.224, 3.694, 14.688], [10.192, 7.914, 11.306], [5.69, 2.659, 9.195], [5.98, 1.523, 8.142], [2.956, 6.342, 14.5], [4.572, 8.73, 11.449], [0.382, 3.575, 11.548], [9.385, 2.785, 15.467], [1.67, 0.915, 8.365], [10.326, 1.927, 5.878], [8.086, 10.448, 7.995], [2.052, 4.264, 9.845], [5.124, 7.743, 14.998], [8.075, -0.14, 16.494], [8.002, 5.049, 16.365], [1.144, 4.288, 23.871], [1.178, 9.951, 18.612], [8.15, 5.734, 22.341], [0.764, 8.582, 12.286], [8.119, 5.972, 20.068], [8.123, 4.669, 18.457], [6.399, 0.779, 18.451], [1.196, 3.28, 19.925], [6.392, 1.898, 21.865], [9.92, 2.217, 19.736], [1.138, 1.845, 23.808], [6.265, 6.114, 18.05], [2.893, 3.141, 23.447], [1.013, 5.994, 20.135], [6.394, 3.148, 23.452], [1.09, 0.469, 15.587], [4.647, 9.539, 23.868], [2.901, 2.151, 19.733], [9.891, 7.14, 21.85], [2.908, 7.452, 19.779], [8.301, 0.747, 20.185], [1.13, 0.74, 20.175], [8.11, 10.022, 18.568], [4.645, 10.016, 18.49], [6.397, 9.868, 22.054], [8.15, 9.546, 23.866], [6.356, 2.218, 19.781], [2.897, 4.612, 22.056], [9.929, 8.896, 18.219], [6.382, 7.385, 19.684], [9.894, 9.867, 22.044], [4.594, 3.297, 20.026], [2.892, 1.891, 21.86], [1.56, 5.071, 16.38], [4.648, 0.482, 22.346], [9.897, 8.394, 23.434], [1.145, 0.479, 22.333], [9.886, 1.894, 21.854], [2.858, 0.807, 18.18], [9.892, 3.66, 18.228], [10.006, 0.927, 18.084], [8.146, 1.852, 23.817], [4.648, 5.73, 22.344], [8.088, 8.509, 19.953], [2.899, 8.393, 23.438], [6.408, 7.146, 21.859], [2.901, 7.139, 21.855], [2.899, 9.864, 22.047], [4.641, 4.291, 23.876], [1.141, 8.548, 20.065], [4.702, 8.52, 19.924], [1.147, 7.098, 23.803], [4.556, 0.755, 20.19], [1.209, 4.746, 18.402], [6.452, 9.353, 15.724], [8.157, 7.102, 23.816], [6.396, 4.618, 22.062], [6.416, 8.802, 18.012], [8.145, 0.486, 22.339], [1.146, 5.725, 22.337], [4.575, 4.745, 18.554], [4.64, 1.848, 23.821], [8.137, 3.253, 19.964], [4.652, 7.098, 23.814], [8.146, 4.296, 23.872], [9.896, 4.612, 22.052], [4.758, 5.996, 20.204], [6.402, 8.396, 23.444], [9.893, 3.142, 23.443], [1.148, 9.539, 23.858], [9.687, 1.005, 15.974], [9.782, 5.555, 14.54], [10.411, 6.301, 11.082], [4.344, 5.229, 16.423], [9.896, 6.184, 18.012], [3.242, 1.5, 15.803], [0.826, 9.437, 14.109], [2.766, 9.027, 14.483], [3.935, 7.749, 12.548], [5.087, 3.1, 13.104], [2.951, 3.464, 18.078], [9.498, 6.709, 16.005], [6.204, 6.027, 15.891], [2.846, 8.826, 18.226], [7.984, 0.075, 11.666], [9.894, 7.413, 19.722], [6.393, 4.719, 14.364], [2.904, 6.008, 18.471], [6.345, 3.602, 18.21], [9.061, 4.356, 9.931], [8.399, 4.091, 14.325], [4.569, 1.408, 14.055], [4.841, -0.208, 16.457]]}, "run_times": ["melt and quench of 2 cells with the learned potential PET-MAD, 64 runs (167 atoms): 2,457 to 5,868 s each on 4 vCPUs (AMD EPYC, Intel Xeon).", "r²SCAN relaxation, 128 runs (167 atoms): 83 to 925 s each on 16 vCPUs (AMD EPYC, Intel Xeon).", "HSE06 single point, 4 runs (167 atoms): 431 to 597 s each on 16 vCPUs (AMD EPYC)."]}